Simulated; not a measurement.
{"formula": "Sn4(PO4)3", "space_group": "R3c", "property": "magnetic ground state among collinear orders", "method": {"name": "r²SCAN", "program": "dft", "known_error": "On oxides and halides that come out as metals without a U in our tests, it told rightly whether a magnet has a net moment or is an antiferromagnet in 25 of 44, and gave moments to 32 of 38 that have no magnetic order. Its competing phases and elements may have used any of our builds. Put on one zero, their energies agreed within 0.13 meV per atom in nine of ten, but about one magnetic run in fifty ended in another state."}, "notes": ["The moments are spins alone, and a site's is that within a sphere whose radius is about 0.4 of its atom's shortest bond.", "A label such as Sn2 counts that element's sites, in the structure's order.", "The values with spin–orbit coupling rest on a further run, with no atom moved and the spins started along c. All the others leave it out.", "Without a U, r²SCAN can turn an insulating oxide or halide with moments into a metal.", "r²SCAN can give a metal moments that are too large, or that the real one lacks, and can choose the wrong order."], "caution": "Some of these results are doubtful; see the notes after them.", "values": {"magnetic_order": "ferromagnetic", "kind_of_order_is_decided_in_this_method": false, "net_moment_μB_per_formula_unit": 1.0, "magnetisation_T": 0.036, "site_moments_μB": {"Sn2": 0.04, "O2": 0.04, "O3": 0.03, "O4": 0.04}, "spin_polarisation_at_fermi_level_percent": -100, "whole_band_gap_of_the_insulating_spin_eV": 4.41, "with_spin_orbit": {"net_spin_moment_μB_per_formula_unit": 1.0}, "without_it_on_the_same_k_points": {"net_spin_moment_μB_per_formula_unit": 1.0}, "list_of_orders": [{"order": "parallel spins", "energy_meV_per_magnetic_atom": 0}, {"order": "no moments", "energy_meV_per_magnetic_atom": 7.2}]}, "structure": {"cell": {"a": 9.563, "c": 24.695}, "sites": [["Sn", "6a", 0, 0, 0], ["Sn", "18b", 0.0682, 0.4855, 0.025], ["P", "18b", 0.1324, 0.3419, 0.2321], ["O", "18b", 0.0258, 0.1891, 0.5511], ["O", "18b", 0.0309, 0.4481, 0.3535], ["O", "18b", 0.1229, 0.4092, 0.9041], ["O", "18b", 0.1323, 0.3446, 0.7868]], "relaxed_in": "r²SCAN", "starting_structure": "a calculated one from the Materials Project"}, "ground_state": {"method": "r²SCAN", "program": "dft", "energy_above_hull_meV_per_atom": 109}, "notes_on_the_results": {"notes": ["By their coarse meshes of k-points, the list's energies can be several meV off.", "The polarisation is averaged over about 0.1 eV, and is negative since it favours the minority spin.", "Another structure of this formula, one from the Materials Project in space group P6_3, lies 22 meV per atom below the crystal.", "The magnetic order is undecided, since a rougher run with opposed spins, which are slight within the atomic spheres, ended near or below parallel spins and wasn't followed up. The values are for the lowest of the other states.", "No state is clearly lower than this one, of those found from seven collinear starts. The list's distances and energies, per magnetic atom, are from rougher runs with fewer k-points, on the structure relaxed from parallel spins. With the full k-points, and relaxed only where that promised a gain, the best other state lies 7.1 meV per magnetic atom higher. One rougher run, whose opposed spins are slight within the atomic spheres, ended 0.5 meV per magnetic atom above parallel spins, and isn't counted among the other states. So parallel spins may lead by less or not at all. The atoms that count as magnetic here are 3/4 of the Sn and 3/4 of the O.", "The ground state's Fermi level lies about 0.1 eV below a gap of about 4.0 eV, with 2 holes between them for every 38 atoms. It is a half-metal, with its gap in the majority spin."]}}